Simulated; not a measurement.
{"material": "amorphous Si₀.₉Mg₀.₁O₁.₁₆N₀.₅ on GaN", "family": "amorphous insulators on GaN and silicon carbide", "design": {"channel": "GaN", "host": "Si", "guest": "Mg", "share": 0.1, "nitrogen": 0.3}, "what": "band alignment of amorphous Si₀.₉Mg₀.₁O₁.₁₆N₀.₅ on GaN(0001)", "method": "The line-up is the mean of 10 stacks in r²SCAN, and the insulator's edges are the median of 6 vibrating cells in dielectric-dependent PBE0. All were quenched with the learned potential PET-MAD. The channel's edges are HSE06's, with spin–orbit coupling. The code is our DFT code, but for the channel's lattice and spin–orbit shift and the permittivity, which are VASP's. The interfaces are abrupt, with no interlayer. A stack has a gap if r²SCAN gives it over 0.3 eV at its one k-point. The others are averaged in, and the barriers are unsound if they are the majority. The optical permittivity is from r²SCAN in VASP.", "check_against_measurements": {"summary": "Barriers for holes were compared with 18 photoemission values from three groups, mostly of simple oxides on GaN. A change of insulator within one group's values was 0.63 eV off, against 1.03 eV for predicting no change, but among the metal oxides alone it was hardly better than predicting no change. Barriers for electrons failed the same check (1.6 eV off, no better than no change), and oxynitrides, the interface's own dipole and the other properties are unchecked.", "properties": {"barrier for holes": {"bar": "missed, with an error in a change of 0.63 eV, where 0.5 was allowed and predicting no change gives 1.03", "least_change_taken_as_resolved": "0.65 eV"}}, "failed": {"barrier for electrons": "an error in a change of 1.63 eV, against a bar of 0.50 and 1.60 for predicting no change"}}, "known_limit": "Against 12 measured cases on GaN and SiC, ten of this method's conduction edges were within about 0.8 eV, as often high as low. MgO's was about 3 eV too low, and that of an oxide of Al and Ti 1.5 eV too high. So a change in the barrier for electrons between insulators was no better than predicting none.", "caveats": ["By our own rule, a cell is partly crystallised if its cations' strongest Bragg peak is over half a perfect crystal's. Glassy ones have 0.15 to 0.4 of it, and some lie between.", "The hybrid's gaps of these glasses can miss those of real films by about 2 eV either way. Silica's is 9.9 eV against a measured 8.9 (Afanas'ev and Stesmans, 2000), and MgO's barriers on GaN are 2.3 eV for holes and 0.1 for electrons, against a measured 1.2 and 2.8 (Supardan and colleagues, 2019)."], "against_photoemission": "This very pair wasn't compared. In the check's SiO₂ on GaN, the barrier for holes is within 0.1 eV of the median of 2 series of measurements (whose values span 1.2 eV). Nitrogen moves the valence edge, and this design may miss by another amount.", "percent_of_stacks_with_a_gap": 50.0, "channel_gap_ev": 3.154, "values": {"electron_barrier_ev": 3.031, "hole_barrier_ev": 0.461, "insulator_gap_ev": 6.646, "density_g_cm3": 2.486, "optical_permittivity": 2.625}, "standard_errors_of_sampling": {"electron_barrier_ev": 0.209, "hole_barrier_ev": 0.195, "insulator_gap_ev": 0.09, "density_g_cm3": 0.018, "optical_permittivity": 0.023}, "partly_crystallised_but_counted_with_the_rest": {"stacks": "0 of 10", "cells_of_the_glass": "0 of 6"}, "definitions": "The barrier for holes is the channel's valence edge less the insulator's, and that for electrons is the insulator's conduction edge less the channel's. By our own rule, the glass's valence edge passes over one filled level for every 20 anions, which in oxides usually puts it 0.2 to 0.7 eV under the highest, and with nitrogen can put it further. Its conduction edge passes over up to as many empty levels that are spread over fewer than ten atoms.", "run_times": ["r²SCAN and HSE06 on the channel's crystal in our DFT code (4 atoms): 11 s on 16 vCPUs (Intel Xeon).", "melt, quench and vibrations of the glass with PET-MAD, 6 runs (127 atoms): 2,541 to 2,855 s each on 4 vCPUs (AMD EPYC).", "r²SCAN relaxation of the glass in our DFT code, 6 runs (127 atoms): 111 to 355 s each on 16 vCPUs (AMD EPYC, Intel Xeon).", "levels of the glass in our DFT code, once with HSE06 and twice with dielectric-dependent PBE0, 6 runs (127 atoms): 191 to 591 s each on 16 vCPUs (AMD EPYC, Intel Xeon).", "melt and quench of the insulator on the channel with PET-MAD, 10 runs (306 atoms): 880 to 1,679 s each on 16 vCPUs (AMD EPYC, Intel Xeon).", "r²SCAN relaxation of the stack in our DFT code, 10 runs (396 atoms): 346 to 1,397 s each on 16 vCPUs (AMD EPYC, Intel Xeon)."]}